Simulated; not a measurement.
{"formula": "Zn2In2O5", "space_group": "R3m", "property": "effective masses", "method": {"name": "r²SCAN without spin–orbit coupling or phonons, as the bare bands' conductivity masses, averaged over each edge's carriers at 300 K", "program": "The DFT code and BoltzTraP2 26.3.1"}, "notes": ["A carrier's mass is the harmonic mean over directions.", "The distance to the next band is the least at one k-point, among the states within 0.1 eV of the edge.", "Spin–orbit coupling on its heavy atoms can change the masses markedly.", "The remaining notes are on the crystal's structure and ground state.", "The gap of an oxide of Zn, Cd, In or tetravalent Sn in r²SCAN is often half the real one."], "caution": "Some of these results are doubtful; see the notes after them.", "values": {"electron_mass_mₑ": 0.2, "electron_masses_by_direction_mₑ": {"in the ab plane": 0.21, "along c": 0.2}, "electron_density_of_states_mass_mₑ": 0.2, "effective_density_of_conduction_states_at_300_K_per_cm3": 2.2e+18, "conduction_bottom_at": "Γ", "distance_to_the_next_conduction_band_eV": 2.0, "hole_mass_mₑ": 3.3, "hole_masses_by_direction_mₑ": {"in the ab plane": 2.3, "along c": 17}, "hole_density_of_states_mass_mₑ": 5.4, "effective_density_of_valence_states_at_300_K_per_cm3": 3.2e+20, "valence_top_at": "Γ", "distance_to_the_next_valence_band_eV": 0.0}, "structure": {"cell": {"a": 3.433, "c": 34.108}, "sites": [["Zn", "3a", 0, 0, 0], ["Zn", "3a", 0, 0, 0.1592], ["In", "3a", 0, 0, 0.4132], ["In", "3a", 0, 0, 0.5793], ["O", "3a", 0, 0, 0.0805], ["O", "3a", 0, 0, 0.2165], ["O", "3a", 0, 0, 0.3495], ["O", "3a", 0, 0, 0.4772], ["O", "3a", 0, 0, 0.9429]], "relaxed_in": "r²SCAN", "starting_structure": "a calculated one from the Alexandria database"}, "ground_state": {"method": "r²SCAN", "program": "dft", "energy_above_hull_meV_per_atom": 94, "magnetic_order": "none"}, "notes_on_the_results": {"notes": ["Two bands meet at the valence top.", "The gap of these bands, 1.31 eV, is well under HSE06's with spin–orbit coupling, 2.44, so a light band's mass is probably too light."], "on_the_method": {"known_error": "We have no test on bands as narrow as its holes', whose masses depend strongly on the functional, and whose real carriers often hop as small polarons."}}, "run_times": {"this_property": ["r²SCAN single point with band energies, 3 runs (9 atoms, 100 k-points): from 9 s (bands at 49 k-points) to 20 s (bands at 178 k-points) on 4 vCPUs, summing to 41 s.", "r²SCAN single point with band energies, 3 runs (9 atoms, 100 k-points): from 9 s to 12 s (both of those: bands at 320 k-points) on 16 vCPUs, summing to 33 s.", "BoltzTraP2, band interpolation and Boltzmann transport (9 atoms, 6 bands, 518 irreducible k-points): 22 s on 4 vCPUs (Intel Xeon).", "Together these used 13 vCPU-minutes."]}}